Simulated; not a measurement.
{"formula": "Pa2FePt3Si4", "space_group": "P-4m2", "property": "magnetic ground state among collinear orders", "method": {"name": "r²SCAN", "program": "dft", "known_error": "On metals of V to Ni other than oxides and halides in our tests, it told rightly whether a magnet has a net moment or is an antiferromagnet in 82 of 96, made strong magnets' net moments 14% too large on average, and gave moments to 13 of 22 that have no magnetic order. Its competing phases and elements may have used any of our builds. Put on one zero, their energies agreed within 0.13 meV per atom in nine of ten, but about one magnetic run in fifty ended in another state."}, "notes": ["The moments are spins alone, and a site's is that within a sphere whose radius is about 0.4 of its atom's shortest bond.", "The values with spin–orbit coupling rest on a further run, with no atom moved and the spins started along c. All the others leave it out.", "Few compounds of Pa have been made, so a missing competing phase is likelier than usual.", "Plain r²SCAN's moments in the antiferromagnetic metals that we tested were about right where the measured ones are large, but 1 to 2 μB too high where those are about 2 μB or less. Plain r²SCAN also gives moments, small or large, to many metals that have no magnetic order.", "DFT can miss strong correlation in the 5f bands of protactinium, so the real states at the Fermi level may be quite different."], "caution": "Some of these results are doubtful; see the notes after them.", "values": {"magnetic_order": "antiferromagnetic", "kind_of_order_is_decided_in_this_method": true, "net_moment_μB_per_formula_unit": 0.0, "site_moments_μB": {"Fe": [1.93, -1.93]}, "with_spin_orbit": {"sizes_of_spin_moments_μB": {"Fe": 1.91}}, "without_it_on_the_same_k_points": {"sizes_of_spin_moments_μB": {"Fe": 1.92}}, "list_of_orders": [{"order": "the ground state's order (spins opposed in all of the Fe–Fe pairs at 4.17 Å and all at 9.65 Å)", "energy_meV_per_magnetic_atom": -23}, {"order": "spins opposed in all of the Fe–Fe pairs at 4.17 Å and half at 9.65 Å", "energy_meV_per_magnetic_atom": -23}, {"order": "spins opposed in all of the Fe–Fe pairs at 4.17 Å and none at 9.65 Å", "energy_meV_per_magnetic_atom": -22}, {"order": "parallel spins", "energy_meV_per_magnetic_atom": 0}]}, "structure": {"cell": {"a": 4.164, "c": 9.665}, "sites": [["Pa", "2g", 0, 0.5, 0.2392], ["Fe", "1a", 0, 0, 0], ["Pt", "1b", 0.5, 0.5, 0], ["Pt", "2g", 0, 0.5, 0.6252], ["Si", "1c", 0.5, 0.5, 0.5], ["Si", "1d", 0, 0, 0.5], ["Si", "2g", 0, 0.5, 0.8734]], "relaxed_in": "r²SCAN", "starting_structure": "a calculated one from the Alexandria database"}, "ground_state": {"method": "r²SCAN", "program": "dft", "energy_above_hull_meV_per_atom": 0}, "notes_on_the_results": {"notes": ["By their coarse meshes of k-points, the list's energies can be several meV off.", "Spins are opposed in all of the Fe–Fe pairs at 4.16 Å and in none at 5.89 Å. The spins form alternating (111) layers, 2.8 Å apart.", "This is the lowest state found from 12 collinear starts. The list's distances and energies, per Fe, are from rougher runs with fewer k-points, on the structure relaxed from parallel spins. With the two compared states relaxed and with the full k-points, this state lies 26 meV per Fe below parallel spins. The list leaves out further states, from +1.0 up."]}}